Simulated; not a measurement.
{"material": "amorphous Si₀.₈Hf₀.₂O₁.₂₂N₀.₅₂ on GaN", "family": "amorphous insulators on GaN and silicon carbide", "design": {"channel": "GaN", "host": "Si", "guest": "Hf", "share": 0.2, "nitrogen": 0.3}, "what": "one periodic stack of amorphous Si₀.₈Hf₀.₂O₁.₂₂N₀.₅₂ and GaN(0001), with two interfaces", "formula": "Ga120Hf9H18N146O60Si36", "method": "Quenched from the melt with the learned potential PET-MAD, and partly relaxed in r²SCAN with the channel's inner planes held. The barriers use this stack's line-up, HSE06 edges for the channel, and dielectric-dependent PBE0 edges for the vibrating glass. The channel is two mirrored halves, whose backs are capped with hydrogen and face each other across a gap.", "check_against_measurements": {"summary": "Barriers for holes were compared with 18 photoemission values from three groups, mostly of simple oxides on GaN. A change of insulator within one group's values was 0.63 eV off, against 1.03 eV for predicting no change, but among the metal oxides alone it was hardly better than predicting no change. Barriers for electrons failed the same check (1.6 eV off, no better than no change), and oxynitrides, the interface's own dipole and the other properties are unchecked.", "properties": {"barrier for holes": {"bar": "missed, with an error in a change of 0.63 eV, where 0.5 was allowed and predicting no change gives 1.03", "least_change_taken_as_resolved": "0.65 eV"}}, "failed": {"barrier for electrons": "an error in a change of 1.63 eV, against a bar of 0.50 and 1.60 for predicting no change"}}, "known_limit": "Against 12 measured cases on GaN and SiC, ten of this method's conduction edges were within about 0.8 eV, as often high as low. MgO's was about 3 eV too low, and that of an oxide of Al and Ti 1.5 eV too high. So a change in the barrier for electrons between insulators was no better than predicting none.", "caveats": ["By our own rule, a cell is partly crystallised if its cations' strongest Bragg peak is over half a perfect crystal's. Glassy ones have 0.15 to 0.4 of it, and some lie between.", "The hybrid's gaps of these glasses can miss those of real films by about 2 eV either way. Silica's is 9.9 eV against a measured 8.9 (Afanas'ev and Stesmans, 2000), and MgO's barriers on GaN are 2.3 eV for holes and 0.1 for electrons, against a measured 1.2 and 2.8 (Supardan and colleagues, 2019)."], "against_photoemission": "This very pair wasn't compared. In the check's SiO₂ on GaN, the barrier for holes is within 0.1 eV of the median of 2 series of measurements (whose values span 1.2 eV). Nitrogen moves the valence edge, and this design may miss by another amount.", "quench_ps": 13.8, "partly_crystallised": false, "strongest_bragg_peak_of_the_cations": 0.168, "barriers_ev": {"electrons": 2.54, "holes": 0.681}, "r2scan_gap_at_one_k_point_ev": 1.689, "largest_force_left_ev_angstrom": 0.054, "structure_from_learned_potential": {"lattice_angstrom": [[9.567, 5.524, 0.0], [-9.567, 5.524, 0.0], [0.0, 0.0, 47.546]], "sites_fractional": [["Ga", 0.0059, 0.5133, 0.5937], ["Ga", 0.1712, 0.8397, 0.5885], ["Ga", 0.0046, 0.0054, 0.5917], ["Ga", 0.1695, 0.3393, 0.5828], ["Ga", 0.3343, 0.6739, 0.5886], ["Ga", 0.3396, 0.1741, 0.5886], ["Ga", 0.4999, 0.5031, 0.5901], ["Ga", 0.667, 0.8433, 0.5918], ["Ga", 0.4989, 0.006, 0.5859], ["Ga", 0.6656, 0.3345, 0.5938], ["Ga", 0.8301, 0.6642, 0.5913], ["Ga", 0.8356, 0.1732, 0.588], ["N", 0.1668, 0.6715, 0.5756], ["N", 0.3339, 0.0077, 0.5744], ["N", 0.1697, 0.1715, 0.5762], ["N", 0.336, 0.5057, 0.5757], ["N", 0.5013, 0.8376, 0.5756], ["N", 0.5038, 0.3396, 0.5763], ["N", 0.6685, 0.6748, 0.5785], ["N", 0.8392, 0.0045, 0.577], ["N", 0.6692, 0.175, 0.5752], ["N", 0.8341, 0.5, 0.5783], ["N", 0.9974, 0.8341, 0.5784], ["N", 0.0041, 0.3443, 0.5777], ["Ga", 0.1659, 0.6666, 0.5353], ["Ga", 0.3333, 0.0007, 0.5343], ["Ga", 0.1669, 0.1653, 0.5347], ["Ga", 0.3358, 0.5023, 0.5344], ["Ga", 0.5007, 0.8337, 0.535], ["Ga", 0.5017, 0.3342, 0.5357], ["Ga", 0.6676, 0.6685, 0.5364], ["Ga", 0.8339, 0.9997, 0.5359], ["Ga", 0.6669, 0.169, 0.535], ["Ga", 0.833, 0.4991, 0.5368], ["Ga", 0.9989, 0.8328, 0.5362], ["Ga", 0.9987, 0.3354, 0.5351], ["N", 0.0, 0.5, 0.522], ["N", 0.1667, 0.8333, 0.522], ["N", 0.0, 0.0, 0.522], ["N", 0.1667, 0.3333, 0.522], ["N", 0.3333, 0.6667, 0.522], ["N", 0.3333, 0.1667, 0.522], ["N", 0.5, 0.5, 0.522], ["N", 0.6667, 0.8333, 0.522], ["N", 0.5, 0.0, 0.522], ["N", 0.6667, 0.3333, 0.522], ["N", 0.8333, 0.6667, 0.522], ["N", 0.8333, 0.1667, 0.522], ["Ga", 0.0, 0.5, 0.4809], ["Ga", 0.1667, 0.8333, 0.4809], ["Ga", 0.0, 0.0, 0.4809], ["Ga", 0.1667, 0.3333, 0.4809], ["Ga", 0.3333, 0.6667, 0.4809], ["Ga", 0.3333, 0.1667, 0.4809], ["Ga", 0.5, 0.5, 0.4809], ["Ga", 0.6667, 0.8333, 0.4809], ["Ga", 0.5, 0.0, 0.4809], ["Ga", 0.6667, 0.3333, 0.4809], ["Ga", 0.8333, 0.6667, 0.4809], ["Ga", 0.8333, 0.1667, 0.4809], ["N", 0.1667, 0.6667, 0.4674], ["N", 0.3333, 1.0, 0.4674], ["N", 0.1667, 0.1667, 0.4674], ["N", 0.3333, 0.5, 0.4674], ["N", 0.5, 0.8333, 0.4674], ["N", 0.5, 0.3333, 0.4674], ["N", 0.6667, 0.6667, 0.4674], ["N", 0.8333, 1.0, 0.4674], ["N", 0.6667, 0.1667, 0.4674], ["N", 0.8333, 0.5, 0.4674], ["N", 0.0, 0.8333, 0.4674], ["N", 1.0, 0.3333, 0.4674], ["Ga", 0.1667, 0.6667, 0.4262], ["Ga", 0.3333, 1.0, 0.4262], ["Ga", 0.1667, 0.1667, 0.4262], ["Ga", 0.3333, 0.5, 0.4262], ["Ga", 0.5, 0.8333, 0.4262], ["Ga", 0.5, 0.3333, 0.4262], ["Ga", 0.6667, 0.6667, 0.4262], ["Ga", 0.8333, 1.0, 0.4262], ["Ga", 0.6667, 0.1667, 0.4262], ["Ga", 0.8333, 0.5, 0.4262], ["Ga", 0.0, 0.8333, 0.4262], ["Ga", 1.0, 0.3333, 0.4262], ["N", 0.0, 0.5, 0.4128], ["N", 0.1667, 0.8333, 0.4128], ["N", 0.0, 0.0, 0.4128], ["N", 0.1667, 0.3333, 0.4128], ["N", 0.3333, 0.6667, 0.4128], ["N", 0.3333, 0.1667, 0.4128], ["N", 0.5, 0.5, 0.4128], ["N", 0.6667, 0.8333, 0.4128], ["N", 0.5, 0.0, 0.4128], ["N", 0.6667, 0.3333, 0.4128], ["N", 0.8333, 0.6667, 0.4128], ["N", 0.8333, 0.1667, 0.4128], ["Ga", 0.0, 0.5, 0.3716], ["Ga", 0.1667, 0.8333, 0.3716], ["Ga", 0.0, 0.0, 0.3716], ["Ga", 0.1667, 0.3333, 0.3716], ["Ga", 0.3333, 0.6667, 0.3716], ["Ga", 0.3333, 0.1667, 0.3716], ["Ga", 0.5, 0.5, 0.3716], ["Ga", 0.6667, 0.8333, 0.3716], ["Ga", 0.5, 0.0, 0.3716], ["Ga", 0.6667, 0.3333, 0.3716], ["Ga", 0.8333, 0.6667, 0.3716], ["Ga", 0.8333, 0.1667, 0.3716], ["N", 0.1667, 0.6667, 0.3582], ["N", 0.3333, 1.0, 0.3582], ["N", 0.1667, 0.1667, 0.3582], ["N", 0.3333, 0.5, 0.3582], ["N", 0.5, 0.8333, 0.3582], ["N", 0.5, 0.3333, 0.3582], ["N", 0.6667, 0.6667, 0.3582], ["N", 0.8333, 1.0, 0.3582], ["N", 0.6667, 0.1667, 0.3582], ["N", 0.8333, 0.5, 0.3582], ["N", 0.0, 0.8333, 0.3582], ["N", 1.0, 0.3333, 0.3582], ["H", 0.3333, 1.0, 0.3367], ["H", 0.1667, 0.1667, 0.3367], ["H", 0.3333, 0.5, 0.3367], ["H", 0.5, 0.8333, 0.3367], ["H", 0.6667, 0.6667, 0.3367], ["H", 0.6667, 0.1667, 0.3367], ["H", 0.8333, 0.5, 0.3367], ["H", 0.0, 0.8333, 0.3367], ["H", 1.0, 0.3333, 0.3367], ["Ga", 0.0082, 0.5027, 0.004], ["Ga", 0.1705, 0.8329, 0.9986], ["Ga", 0.9957, 0.9926, 0.998], ["Ga", 0.1688, 0.3291, 0.0018], ["Ga", 0.3383, 0.6668, 0.005], ["Ga", 0.3279, 0.1638, 0.9996], ["Ga", 0.4978, 0.497, 0.9963], ["Ga", 0.6725, 0.8349, 0.9991], ["Ga", 0.5022, 0.9962, 0.0052], ["Ga", 0.6661, 0.3263, 0.9977], ["Ga", 0.8273, 0.6517, 0.9996], ["Ga", 0.8393, 0.1706, 0.9963], ["N", 0.1721, 0.6718, 0.0154], ["N", 0.3346, 0.0012, 0.0137], ["N", 0.1625, 0.1597, 0.0137], ["N", 0.3341, 0.4959, 0.014], ["N", 0.5077, 0.8328, 0.016], ["N", 0.4993, 0.3306, 0.0113], ["N", 0.6644, 0.6632, 0.012], ["N", 0.8351, 0.0038, 0.0125], ["N", 0.6727, 0.1658, 0.0131], ["N", 0.8342, 0.4902, 0.0141], ["N", 0.9972, 0.8246, 0.0118], ["N", 0.0017, 0.3305, 0.0139], ["Ga", 0.1673, 0.6683, 0.0558], ["Ga", 0.3325, 0.0002, 0.0549], ["Ga", 0.1657, 0.165, 0.0546], ["Ga", 0.334, 0.4985, 0.0549], ["Ga", 0.5023, 0.8335, 0.0561], ["Ga", 0.5002, 0.3334, 0.0534], ["Ga", 0.6656, 0.666, 0.0536], ["Ga", 0.8336, 0.0012, 0.0537], ["Ga", 0.6697, 0.1686, 0.0543], ["Ga", 0.8327, 0.4986, 0.0548], ["Ga", 0.9993, 0.8321, 0.0536], ["Ga", 0.9993, 0.3316, 0.0548], ["N", 0.0, 0.5, 0.0681], ["N", 0.1667, 0.8333, 0.0681], ["N", 0.0, 0.0, 0.0681], ["N", 0.1667, 0.3333, 0.0681], ["N", 0.3333, 0.6667, 0.0681], ["N", 0.3333, 0.1667, 0.0681], ["N", 0.5, 0.5, 0.0681], ["N", 0.6667, 0.8333, 0.0681], ["N", 0.5, 0.0, 0.0681], ["N", 0.6667, 0.3333, 0.0681], ["N", 0.8333, 0.6667, 0.0681], ["N", 0.8333, 0.1667, 0.0681], ["Ga", 0.0, 0.5, 0.1092], ["Ga", 0.1667, 0.8333, 0.1092], ["Ga", 0.0, 0.0, 0.1092], ["Ga", 0.1667, 0.3333, 0.1092], ["Ga", 0.3333, 0.6667, 0.1092], ["Ga", 0.3333, 0.1667, 0.1092], ["Ga", 0.5, 0.5, 0.1092], ["Ga", 0.6667, 0.8333, 0.1092], ["Ga", 0.5, 0.0, 0.1092], ["Ga", 0.6667, 0.3333, 0.1092], ["Ga", 0.8333, 0.6667, 0.1092], ["Ga", 0.8333, 0.1667, 0.1092], ["N", 0.1667, 0.6667, 0.1227], ["N", 0.3333, 1.0, 0.1227], ["N", 0.1667, 0.1667, 0.1227], ["N", 0.3333, 0.5, 0.1227], ["N", 0.5, 0.8333, 0.1227], ["N", 0.5, 0.3333, 0.1227], ["N", 0.6667, 0.6667, 0.1227], ["N", 0.8333, 1.0, 0.1227], ["N", 0.6667, 0.1667, 0.1227], ["N", 0.8333, 0.5, 0.1227], ["N", 0.0, 0.8333, 0.1227], ["N", 1.0, 0.3333, 0.1227], ["Ga", 0.1667, 0.6667, 0.1639], ["Ga", 0.3333, 1.0, 0.1639], ["Ga", 0.1667, 0.1667, 0.1639], ["Ga", 0.3333, 0.5, 0.1639], ["Ga", 0.5, 0.8333, 0.1639], ["Ga", 0.5, 0.3333, 0.1639], ["Ga", 0.6667, 0.6667, 0.1639], ["Ga", 0.8333, 1.0, 0.1639], ["Ga", 0.6667, 0.1667, 0.1639], ["Ga", 0.8333, 0.5, 0.1639], ["Ga", 0.0, 0.8333, 0.1639], ["Ga", 1.0, 0.3333, 0.1639], ["N", 0.0, 0.5, 0.1773], ["N", 0.1667, 0.8333, 0.1773], ["N", 0.0, 0.0, 0.1773], ["N", 0.1667, 0.3333, 0.1773], ["N", 0.3333, 0.6667, 0.1773], ["N", 0.3333, 0.1667, 0.1773], ["N", 0.5, 0.5, 0.1773], ["N", 0.6667, 0.8333, 0.1773], ["N", 0.5, 0.0, 0.1773], ["N", 0.6667, 0.3333, 0.1773], ["N", 0.8333, 0.6667, 0.1773], ["N", 0.8333, 0.1667, 0.1773], ["Ga", 0.0, 0.5, 0.2185], ["Ga", 0.1667, 0.8333, 0.2185], ["Ga", 0.0, 0.0, 0.2185], ["Ga", 0.1667, 0.3333, 0.2185], ["Ga", 0.3333, 0.6667, 0.2185], ["Ga", 0.3333, 0.1667, 0.2185], ["Ga", 0.5, 0.5, 0.2185], ["Ga", 0.6667, 0.8333, 0.2185], ["Ga", 0.5, 0.0, 0.2185], ["Ga", 0.6667, 0.3333, 0.2185], ["Ga", 0.8333, 0.6667, 0.2185], ["Ga", 0.8333, 0.1667, 0.2185], ["N", 0.1667, 0.6667, 0.232], ["N", 0.3333, 1.0, 0.232], ["N", 0.1667, 0.1667, 0.232], ["N", 0.3333, 0.5, 0.232], ["N", 0.5, 0.8333, 0.232], ["N", 0.5, 0.3333, 0.232], ["N", 0.6667, 0.6667, 0.232], ["N", 0.8333, 1.0, 0.232], ["N", 0.6667, 0.1667, 0.232], ["N", 0.8333, 0.5, 0.232], ["N", 0.0, 0.8333, 0.232], ["N", 1.0, 0.3333, 0.232], ["H", 0.3333, 1.0, 0.2534], ["H", 0.1667, 0.1667, 0.2534], ["H", 0.3333, 0.5, 0.2534], ["H", 0.5, 0.8333, 0.2534], ["H", 0.6667, 0.6667, 0.2534], ["H", 0.6667, 0.1667, 0.2534], ["H", 0.8333, 0.5, 0.2534], ["H", 0.0, 0.8333, 0.2534], ["H", 1.0, 0.3333, 0.2534], ["O", 0.3202, 0.6602, 0.6261], ["Hf", 0.1898, 0.691, 0.8626], ["Si", 0.0863, 0.798, 0.7434], ["O", 0.5886, 0.1561, 0.8657], ["O", 0.767, 0.841, 0.8357], ["O", 0.0624, 0.0865, 0.8817], ["O", 0.2021, 0.251, 0.6632], ["Si", 0.1635, 0.0139, 0.8797], ["O", 0.5087, 0.3243, 0.6829], ["N", 0.8043, 0.0781, 0.8574], ["O", 0.7537, 0.1831, 0.7145], ["O", 0.2619, 0.1226, 0.961], ["O", 0.3171, 0.1097, 0.8647], ["N", 0.4228, 0.793, 0.9195], ["N", 0.4362, 0.0503, 0.8162], ["N", 0.2905, 0.589, 0.8779], ["Si", 0.5203, 0.1296, 0.7847], ["Si", 0.6753, 0.6212, 0.9031], ["O", 0.4368, 0.462, 0.9597], ["Hf", 0.4976, 0.1709, 0.6546], ["O", 0.9584, 0.8089, 0.81], ["Si", 0.8216, 0.3686, 0.8077], ["Si", 0.9028, 0.9178, 0.8154], ["O", 0.0109, 0.7702, 0.6617], ["O", 0.4148, 0.0713, 0.9279], ["N", 0.0867, 0.4457, 0.9166], ["O", 0.0072, 0.27, 0.6903], ["Hf", 0.6151, 0.4995, 0.6553], ["O", 0.3762, 0.7053, 0.9671], ["Si", 0.8221, 0.8943, 0.9397], ["O", 0.8129, 0.1665, 0.6257], ["O", 0.236, 0.7569, 0.669], ["N", 0.7234, 0.764, 0.7302], ["O", 0.0341, 0.9112, 0.7454], ["Si", 0.1968, 0.4181, 0.8915], ["Si", 0.4524, 0.7062, 0.8934], ["O", 0.0115, 0.6928, 0.7167], ["O", 0.2729, 0.3913, 0.7101], ["Si", 0.9431, 0.446, 0.8991], ["O", 0.2618, 0.5252, 0.7549], ["O", 0.6236, 0.6581, 0.6789], ["N", 0.7335, 0.4897, 0.729], ["Si", 0.6772, 0.9082, 0.8477], ["N", 0.6009, 0.4526, 0.9183], ["O", 0.0849, 0.309, 0.8662], ["N", 0.6687, 0.8496, 0.958], ["Si", 0.7548, 0.2025, 0.8642], ["N", 0.0367, 0.6801, 0.7708], ["N", 0.2025, 0.8422, 0.9592], ["Si", 0.9022, 0.6654, 0.7916], ["N", 0.9629, 0.4311, 0.7278], ["O", 0.5029, 0.992, 0.7663], ["O", 0.6449, 0.0715, 0.9225], ["N", 0.8796, 0.2364, 0.955], ["Si", 0.668, 0.0364, 0.636], ["O", 0.8062, 0.6131, 0.6315], ["Hf", 0.5301, 0.3273, 0.7261], ["O", 0.3765, 0.9062, 0.8587], ["O", 0.9584, 0.385, 0.7913], ["Si", 0.1773, 0.8573, 0.6571], ["O", 0.5778, 0.8185, 0.8731], ["Si", 0.433, 0.0747, 0.8525], ["Si", 0.7133, 0.4445, 0.9412], ["Si", 0.4123, 0.0175, 0.7404], ["O", 0.0133, 0.0693, 0.8301], ["O", 0.2715, 0.7349, 0.8204], ["O", 0.8564, 0.9561, 0.7862], ["Si", 0.921, 0.2612, 0.7187], ["O", 0.6433, 0.9123, 0.7007], ["O", 0.1442, 0.3146, 0.9619], ["Si", 0.3699, 0.5188, 0.7322], ["O", 0.1615, 0.749, 0.9033], ["O", 0.0779, 0.8615, 0.8646], ["N", 0.8171, 0.7665, 0.9186], ["N", 0.0354, 0.5634, 0.6331], ["Si", 0.8896, 0.5279, 0.7136], ["O", 0.8682, 0.045, 0.918], ["Si", 0.8127, 0.1576, 0.9233], ["O", 0.3376, 0.1758, 0.6285], ["Si", 0.6083, 0.7485, 0.7042], ["O", 0.4929, 0.5024, 0.6281], ["O", 0.9428, 0.1531, 0.7386], ["N", 0.2771, 0.347, 0.9108], ["Si", 0.1924, 0.1173, 0.6474], ["O", 0.2543, 0.8831, 0.7401], ["O", 0.2193, 0.8837, 0.6247], ["Hf", 0.9505, 0.7157, 0.8931], ["O", 0.7587, 0.5589, 0.9659], ["Hf", 0.0814, 0.5188, 0.7635], ["O", 0.201, 0.4972, 0.6678], ["O", 0.8678, 0.5054, 0.9222], ["Hf", 0.2183, 0.6909, 0.9374], ["N", 0.6428, 0.2827, 0.9573], ["O", 0.8409, 0.5234, 0.8099], ["O", 0.8521, 0.512, 0.6789], ["Si", 0.5122, 0.8335, 0.9501], ["O", 0.4462, 0.6674, 0.7154], ["N", 0.9885, 0.5547, 0.8716], ["Si", 0.2581, 0.9935, 0.9415], ["O", 0.5661, 0.8992, 0.8235], ["N", 0.6284, 0.3288, 0.6328], ["Hf", 0.1104, 0.1369, 0.932], ["Si", 0.4432, 0.4534, 0.9257], ["O", 0.5187, 0.9831, 0.9655], ["O", 0.8165, 0.3118, 0.8388], ["Si", 0.2004, 0.6189, 0.6488], ["Si", 0.0435, 0.3742, 0.9506], ["O", 0.6773, 0.2585, 0.7914], ["Si", 0.6227, 0.0485, 0.7002], ["O", 0.0755, 0.5195, 0.9663], ["N", 0.837, 0.2709, 0.8954], ["N", 0.9698, 0.9846, 0.9592], ["Si", 0.1719, 0.3545, 0.6826], ["O", 0.762, 0.6184, 0.8754], ["O", 0.6428, 0.0902, 0.6667], ["N", 0.1585, 0.9936, 0.9148], ["O", 0.7678, 0.6521, 0.7743], ["N", 0.4801, 0.0583, 0.7078], ["Si", 0.4113, 0.8831, 0.824], ["Si", 0.6839, 0.6047, 0.7443], ["Si", 0.5601, 0.1195, 0.9434], ["O", 0.053, 0.0358, 0.6292], ["N", 0.5028, 0.4872, 0.7424], ["O", 0.2285, 0.018, 0.6692], ["O", 0.6593, 0.8902, 0.6291], ["N", 0.4444, 0.1736, 0.7573], ["Si", 0.9884, 0.1408, 0.8582], ["Hf", 0.8828, 0.953, 0.7465], ["O", 0.5218, 0.0315, 0.6244], ["Si", 0.93, 0.6093, 0.6509], ["N", 0.5172, 0.6103, 0.9066]]}, "structure_after_r2scan": {"lattice_angstrom": [[9.567, 5.524, 0.0], [-9.567, 5.524, 0.0], [0.0, 0.0, 47.546]], "sites_fractional": [["Ga", 0.0041, 0.5108, 0.5938], ["Ga", 0.1701, 0.8375, 0.5888], ["Ga", 0.0032, 0.0029, 0.5917], ["Ga", 0.1691, 0.3381, 0.5833], ["Ga", 0.3325, 0.6713, 0.5892], ["Ga", 0.3381, 0.1721, 0.5892], ["Ga", 0.4985, 0.501, 0.5904], ["Ga", 0.6664, 0.8413, 0.592], ["Ga", 0.4977, 0.0036, 0.5865], ["Ga", 0.6632, 0.3315, 0.5944], ["Ga", 0.8289, 0.6616, 0.5917], ["Ga", 0.8343, 0.171, 0.5883], ["N", 0.1657, 0.6695, 0.5758], ["N", 0.333, 0.006, 0.5748], ["N", 0.1686, 0.1698, 0.5765], ["N", 0.3355, 0.5044, 0.5757], ["N", 0.4999, 0.8352, 0.576], ["N", 0.502, 0.3373, 0.5764], ["N", 0.6677, 0.6728, 0.5787], ["N", 0.8384, 0.0027, 0.577], ["N", 0.6677, 0.1724, 0.5754], ["N", 0.8326, 0.4979, 0.5783], ["N", 0.9964, 0.8318, 0.5784], ["N", 0.0028, 0.342, 0.5777], ["Ga", 0.1659, 0.6665, 0.5355], ["Ga", 0.3333, 0.0007, 0.5346], ["Ga", 0.167, 0.1653, 0.5349], ["Ga", 0.3356, 0.5021, 0.5346], ["Ga", 0.5004, 0.8334, 0.5353], ["Ga", 0.5014, 0.3338, 0.5359], ["Ga", 0.6676, 0.6682, 0.5366], ["Ga", 0.8338, 0.9995, 0.536], ["Ga", 0.6666, 0.1688, 0.5353], ["Ga", 0.8327, 0.4987, 0.537], ["Ga", 0.9987, 0.8323, 0.5364], ["Ga", 0.9987, 0.3353, 0.5354], ["N", 0.0, 0.5, 0.522], ["N", 0.1667, 0.8333, 0.522], ["N", 0.0, 0.0, 0.522], ["N", 0.1667, 0.3333, 0.522], ["N", 0.3333, 0.6667, 0.522], ["N", 0.3333, 0.1667, 0.522], ["N", 0.5, 0.5, 0.522], ["N", 0.6667, 0.8333, 0.522], ["N", 0.5, 0.0, 0.522], ["N", 0.6667, 0.3333, 0.522], ["N", 0.8333, 0.6667, 0.522], ["N", 0.8333, 0.1667, 0.522], ["Ga", 0.0, 0.5, 0.4809], ["Ga", 0.1667, 0.8333, 0.4809], ["Ga", 0.0, 0.0, 0.4809], ["Ga", 0.1667, 0.3333, 0.4809], ["Ga", 0.3333, 0.6667, 0.4809], ["Ga", 0.3333, 0.1667, 0.4809], ["Ga", 0.5, 0.5, 0.4809], ["Ga", 0.6667, 0.8333, 0.4809], ["Ga", 0.5, 0.0, 0.4809], ["Ga", 0.6667, 0.3333, 0.4809], ["Ga", 0.8333, 0.6667, 0.4809], ["Ga", 0.8333, 0.1667, 0.4809], ["N", 0.1667, 0.6667, 0.4674], ["N", 0.3333, 1.0, 0.4674], ["N", 0.1667, 0.1667, 0.4674], ["N", 0.3333, 0.5, 0.4674], ["N", 0.5, 0.8333, 0.4674], ["N", 0.5, 0.3333, 0.4674], ["N", 0.6667, 0.6667, 0.4674], ["N", 0.8333, 1.0, 0.4674], ["N", 0.6667, 0.1667, 0.4674], ["N", 0.8333, 0.5, 0.4674], ["N", 0.0, 0.8333, 0.4674], ["N", 1.0, 0.3333, 0.4674], ["Ga", 0.1667, 0.6667, 0.4262], ["Ga", 0.3333, 1.0, 0.4262], ["Ga", 0.1667, 0.1667, 0.4262], ["Ga", 0.3333, 0.5, 0.4262], ["Ga", 0.5, 0.8333, 0.4262], ["Ga", 0.5, 0.3333, 0.4262], ["Ga", 0.6667, 0.6667, 0.4262], ["Ga", 0.8333, 1.0, 0.4262], ["Ga", 0.6667, 0.1667, 0.4262], ["Ga", 0.8333, 0.5, 0.4262], ["Ga", 0.0, 0.8333, 0.4262], ["Ga", 1.0, 0.3333, 0.4262], ["N", 0.0, 0.5, 0.4128], ["N", 0.1667, 0.8333, 0.4128], ["N", 0.0, 0.0, 0.4128], ["N", 0.1667, 0.3333, 0.4128], ["N", 0.3333, 0.6667, 0.4128], ["N", 0.3333, 0.1667, 0.4128], ["N", 0.5, 0.5, 0.4128], ["N", 0.6667, 0.8333, 0.4128], ["N", 0.5, 0.0, 0.4128], ["N", 0.6667, 0.3333, 0.4128], ["N", 0.8333, 0.6667, 0.4128], ["N", 0.8333, 0.1667, 0.4128], ["Ga", 0.0, 0.5, 0.3716], ["Ga", 0.1667, 0.8333, 0.3716], ["Ga", 0.0, 0.0, 0.3716], ["Ga", 0.1667, 0.3333, 0.3716], ["Ga", 0.3333, 0.6667, 0.3716], ["Ga", 0.3333, 0.1667, 0.3716], ["Ga", 0.5, 0.5, 0.3716], ["Ga", 0.6667, 0.8333, 0.3716], ["Ga", 0.5, 0.0, 0.3716], ["Ga", 0.6667, 0.3333, 0.3716], ["Ga", 0.8333, 0.6667, 0.3716], ["Ga", 0.8333, 0.1667, 0.3716], ["N", 0.1667, 0.6667, 0.3582], ["N", 0.3333, 1.0, 0.3582], ["N", 0.1667, 0.1667, 0.3582], ["N", 0.3333, 0.5, 0.3582], ["N", 0.5, 0.8333, 0.3582], ["N", 0.5, 0.3333, 0.3582], ["N", 0.6667, 0.6667, 0.3582], ["N", 0.8333, 1.0, 0.3582], ["N", 0.6667, 0.1667, 0.3582], ["N", 0.8333, 0.5, 0.3582], ["N", 0.0, 0.8333, 0.3582], ["N", 1.0, 0.3333, 0.3582], ["H", 0.3333, 1.0, 0.3367], ["H", 0.1667, 0.1667, 0.3367], ["H", 0.3333, 0.5, 0.3367], ["H", 0.5, 0.8333, 0.3367], ["H", 0.6667, 0.6667, 0.3367], ["H", 0.6667, 0.1667, 0.3367], ["H", 0.8333, 0.5, 0.3367], ["H", 0.0, 0.8333, 0.3367], ["H", 1.0, 0.3333, 0.3367], ["Ga", 0.0069, 0.5022, 0.0039], ["Ga", 0.1687, 0.8321, 0.9984], ["Ga", 0.9935, 0.9919, 0.998], ["Ga", 0.1673, 0.3288, 0.0015], ["Ga", 0.3367, 0.6663, 0.0047], ["Ga", 0.3259, 0.163, 0.9992], ["Ga", 0.496, 0.4958, 0.9961], ["Ga", 0.6704, 0.8348, 0.999], ["Ga", 0.5007, 0.996, 0.0051], ["Ga", 0.6642, 0.3257, 0.9976], ["Ga", 0.8252, 0.6505, 0.9995], ["Ga", 0.8376, 0.1701, 0.9964], ["N", 0.1709, 0.6712, 0.0153], ["N", 0.3332, 0.001, 0.0135], ["N", 0.1612, 0.1597, 0.0136], ["N", 0.3329, 0.4956, 0.0139], ["N", 0.506, 0.8325, 0.0159], ["N", 0.4976, 0.3299, 0.0113], ["N", 0.6629, 0.6627, 0.0119], ["N", 0.8333, 0.0031, 0.0128], ["N", 0.671, 0.1653, 0.0132], ["N", 0.833, 0.4894, 0.0141], ["N", 0.9954, 0.8236, 0.0118], ["N", 0.0006, 0.3303, 0.0139], ["Ga", 0.1671, 0.6683, 0.0556], ["Ga", 0.3322, 0.0004, 0.0547], ["Ga", 0.1655, 0.1651, 0.0544], ["Ga", 0.3338, 0.4985, 0.0547], ["Ga", 0.5021, 0.8335, 0.056], ["Ga", 0.4998, 0.3332, 0.0532], ["Ga", 0.6654, 0.666, 0.0535], ["Ga", 0.8333, 0.0012, 0.0537], ["Ga", 0.6695, 0.1684, 0.0543], ["Ga", 0.8325, 0.4985, 0.0548], ["Ga", 0.9991, 0.8319, 0.0534], ["Ga", 0.9993, 0.3315, 0.0547], ["N", 0.0, 0.5, 0.0681], ["N", 0.1667, 0.8333, 0.0681], ["N", 0.0, 0.0, 0.0681], ["N", 0.1667, 0.3333, 0.0681], ["N", 0.3333, 0.6667, 0.0681], ["N", 0.3333, 0.1667, 0.0681], ["N", 0.5, 0.5, 0.0681], ["N", 0.6667, 0.8333, 0.0681], ["N", 0.5, 0.0, 0.0681], ["N", 0.6667, 0.3333, 0.0681], ["N", 0.8333, 0.6667, 0.0681], ["N", 0.8333, 0.1667, 0.0681], ["Ga", 0.0, 0.5, 0.1092], ["Ga", 0.1667, 0.8333, 0.1092], ["Ga", 0.0, 0.0, 0.1092], ["Ga", 0.1667, 0.3333, 0.1092], ["Ga", 0.3333, 0.6667, 0.1092], ["Ga", 0.3333, 0.1667, 0.1092], ["Ga", 0.5, 0.5, 0.1092], ["Ga", 0.6667, 0.8333, 0.1092], ["Ga", 0.5, 0.0, 0.1092], ["Ga", 0.6667, 0.3333, 0.1092], ["Ga", 0.8333, 0.6667, 0.1092], ["Ga", 0.8333, 0.1667, 0.1092], ["N", 0.1667, 0.6667, 0.1227], ["N", 0.3333, 1.0, 0.1227], ["N", 0.1667, 0.1667, 0.1227], ["N", 0.3333, 0.5, 0.1227], ["N", 0.5, 0.8333, 0.1227], ["N", 0.5, 0.3333, 0.1227], ["N", 0.6667, 0.6667, 0.1227], ["N", 0.8333, 1.0, 0.1227], ["N", 0.6667, 0.1667, 0.1227], ["N", 0.8333, 0.5, 0.1227], ["N", 0.0, 0.8333, 0.1227], ["N", 1.0, 0.3333, 0.1227], ["Ga", 0.1667, 0.6667, 0.1639], ["Ga", 0.3333, 1.0, 0.1639], ["Ga", 0.1667, 0.1667, 0.1639], ["Ga", 0.3333, 0.5, 0.1639], ["Ga", 0.5, 0.8333, 0.1639], ["Ga", 0.5, 0.3333, 0.1639], ["Ga", 0.6667, 0.6667, 0.1639], ["Ga", 0.8333, 1.0, 0.1639], ["Ga", 0.6667, 0.1667, 0.1639], ["Ga", 0.8333, 0.5, 0.1639], ["Ga", 0.0, 0.8333, 0.1639], ["Ga", 1.0, 0.3333, 0.1639], ["N", 0.0, 0.5, 0.1773], ["N", 0.1667, 0.8333, 0.1773], ["N", 0.0, 0.0, 0.1773], ["N", 0.1667, 0.3333, 0.1773], ["N", 0.3333, 0.6667, 0.1773], ["N", 0.3333, 0.1667, 0.1773], ["N", 0.5, 0.5, 0.1773], ["N", 0.6667, 0.8333, 0.1773], ["N", 0.5, 0.0, 0.1773], ["N", 0.6667, 0.3333, 0.1773], ["N", 0.8333, 0.6667, 0.1773], ["N", 0.8333, 0.1667, 0.1773], ["Ga", 0.0, 0.5, 0.2185], ["Ga", 0.1667, 0.8333, 0.2185], ["Ga", 0.0, 0.0, 0.2185], ["Ga", 0.1667, 0.3333, 0.2185], ["Ga", 0.3333, 0.6667, 0.2185], ["Ga", 0.3333, 0.1667, 0.2185], ["Ga", 0.5, 0.5, 0.2185], ["Ga", 0.6667, 0.8333, 0.2185], ["Ga", 0.5, 0.0, 0.2185], ["Ga", 0.6667, 0.3333, 0.2185], ["Ga", 0.8333, 0.6667, 0.2185], ["Ga", 0.8333, 0.1667, 0.2185], ["N", 0.1667, 0.6667, 0.232], ["N", 0.3333, 1.0, 0.232], ["N", 0.1667, 0.1667, 0.232], ["N", 0.3333, 0.5, 0.232], ["N", 0.5, 0.8333, 0.232], ["N", 0.5, 0.3333, 0.232], ["N", 0.6667, 0.6667, 0.232], ["N", 0.8333, 1.0, 0.232], ["N", 0.6667, 0.1667, 0.232], ["N", 0.8333, 0.5, 0.232], ["N", 0.0, 0.8333, 0.232], ["N", 1.0, 0.3333, 0.232], ["H", 0.3333, 1.0, 0.2534], ["H", 0.1667, 0.1667, 0.2534], ["H", 0.3333, 0.5, 0.2534], ["H", 0.5, 0.8333, 0.2534], ["H", 0.6667, 0.6667, 0.2534], ["H", 0.6667, 0.1667, 0.2534], ["H", 0.8333, 0.5, 0.2534], ["H", 0.0, 0.8333, 0.2534], ["H", 1.0, 0.3333, 0.2534], ["O", 0.313, 0.6473, 0.6263], ["Hf", 0.1833, 0.6841, 0.8622], ["Si", 0.0783, 0.791, 0.7435], ["O", 0.5812, 0.1488, 0.8657], ["O", 0.7601, 0.834, 0.8361], ["O", 0.058, 0.0843, 0.8818], ["O", 0.1934, 0.2383, 0.6643], ["Si", 0.1583, 0.011, 0.8797], ["O", 0.5032, 0.3177, 0.6826], ["N", 0.7981, 0.0726, 0.8575], ["O", 0.7453, 0.172, 0.7152], ["O", 0.257, 0.1192, 0.9609], ["O", 0.3117, 0.1052, 0.8647], ["N", 0.4179, 0.7897, 0.9193], ["N", 0.4291, 0.0428, 0.8158], ["N", 0.2854, 0.5845, 0.8778], ["Si", 0.513, 0.1225, 0.7843], ["Si", 0.6702, 0.6177, 0.9034], ["O", 0.4307, 0.458, 0.9599], ["Hf", 0.4949, 0.164, 0.6554], ["O", 0.9517, 0.801, 0.8105], ["Si", 0.8132, 0.3613, 0.8076], ["Si", 0.8961, 0.91, 0.8158], ["O", 0.0057, 0.7609, 0.6619], ["O", 0.4102, 0.0685, 0.9277], ["N", 0.0804, 0.4401, 0.9164], ["O", 0.9992, 0.2595, 0.6913], ["Hf", 0.611, 0.4937, 0.6557], ["O", 0.3715, 0.7033, 0.967], ["Si", 0.8177, 0.8918, 0.9398], ["O", 0.8109, 0.1626, 0.6259], ["O", 0.2292, 0.7451, 0.6693], ["N", 0.7154, 0.7573, 0.7306], ["O", 0.0255, 0.904, 0.7453], ["Si", 0.1917, 0.4142, 0.8913], ["Si", 0.447, 0.7021, 0.8933], ["O", 0.0024, 0.6848, 0.7169], ["O", 0.2667, 0.3818, 0.7106], ["Si", 0.9364, 0.442, 0.8988], ["O", 0.2528, 0.517, 0.755], ["O", 0.6177, 0.6505, 0.6793], ["N", 0.7234, 0.4824, 0.7291], ["Si", 0.671, 0.9028, 0.8476], ["N", 0.5956, 0.4496, 0.9188], ["O", 0.0792, 0.3049, 0.866], ["N", 0.6646, 0.849, 0.9582], ["Si", 0.7479, 0.1964, 0.8642], ["N", 0.0281, 0.6725, 0.7708], ["N", 0.1992, 0.839, 0.9591], ["Si", 0.8941, 0.6579, 0.7918], ["N", 0.9536, 0.423, 0.7281], ["O", 0.496, 0.9849, 0.7657], ["O", 0.64, 0.0666, 0.9226], ["N", 0.8748, 0.2343, 0.9551], ["Si", 0.6666, 0.0326, 0.6364], ["O", 0.802, 0.6066, 0.6315], ["Hf", 0.5191, 0.3226, 0.7261], ["O", 0.368, 0.8997, 0.8584], ["O", 0.9511, 0.3788, 0.7914], ["Si", 0.172, 0.8468, 0.6574], ["O", 0.5722, 0.8149, 0.8732], ["Si", 0.4263, 0.0689, 0.8521], ["Si", 0.7085, 0.4404, 0.9412], ["Si", 0.405, 0.0103, 0.7399], ["O", 0.0068, 0.0623, 0.8304], ["O", 0.2661, 0.727, 0.8201], ["O", 0.8491, 0.9466, 0.7865], ["Si", 0.9125, 0.2528, 0.7196], ["O", 0.6357, 0.9031, 0.7002], ["O", 0.1388, 0.3115, 0.962], ["Si", 0.3621, 0.5115, 0.7327], ["O", 0.1555, 0.7442, 0.9032], ["O", 0.0709, 0.8592, 0.8646], ["N", 0.8115, 0.7632, 0.919], ["N", 0.0298, 0.5551, 0.6334], ["Si", 0.8803, 0.5197, 0.7141], ["O", 0.8644, 0.0427, 0.9183], ["Si", 0.808, 0.1549, 0.9233], ["O", 0.3328, 0.1682, 0.629], ["Si", 0.6008, 0.7402, 0.7046], ["O", 0.4894, 0.4954, 0.6282], ["O", 0.9371, 0.1481, 0.7399], ["N", 0.2714, 0.3433, 0.9109], ["Si", 0.1871, 0.1076, 0.6479], ["O", 0.2464, 0.8766, 0.7398], ["O", 0.2164, 0.875, 0.6252], ["Hf", 0.9464, 0.7152, 0.8933], ["O", 0.7548, 0.5539, 0.9663], ["Hf", 0.0735, 0.5121, 0.7638], ["O", 0.1929, 0.4846, 0.668], ["O", 0.8626, 0.502, 0.9222], ["Hf", 0.2135, 0.687, 0.937], ["N", 0.6382, 0.2784, 0.9574], ["O", 0.8313, 0.5157, 0.8101], ["O", 0.8441, 0.5042, 0.6792], ["Si", 0.5075, 0.831, 0.9497], ["O", 0.4382, 0.6587, 0.7154], ["N", 0.9834, 0.5517, 0.8716], ["Si", 0.2534, 0.9903, 0.9413], ["O", 0.5596, 0.8929, 0.8234], ["N", 0.6254, 0.3219, 0.6333], ["Hf", 0.1045, 0.1344, 0.9319], ["Si", 0.4379, 0.4496, 0.9257], ["O", 0.5136, 0.9806, 0.9655], ["O", 0.8091, 0.3059, 0.8388], ["Si", 0.1937, 0.6075, 0.6492], ["Si", 0.0386, 0.3715, 0.9504], ["O", 0.6698, 0.2513, 0.7912], ["Si", 0.6157, 0.0394, 0.7003], ["O", 0.0711, 0.5172, 0.9662], ["N", 0.8299, 0.2666, 0.8955], ["N", 0.9652, 0.983, 0.9595], ["Si", 0.1636, 0.343, 0.6835], ["O", 0.7577, 0.6153, 0.876], ["O", 0.6432, 0.0866, 0.667], ["N", 0.1522, 0.9887, 0.9148], ["O", 0.7602, 0.6452, 0.7746], ["N", 0.4719, 0.0479, 0.707], ["Si", 0.4046, 0.8764, 0.8237], ["Si", 0.6763, 0.5984, 0.7448], ["Si", 0.5552, 0.1158, 0.9432], ["O", 0.0489, 0.028, 0.6293], ["N", 0.4951, 0.4814, 0.7431], ["O", 0.2218, 0.0074, 0.6695], ["O", 0.6587, 0.8867, 0.6293], ["N", 0.438, 0.1666, 0.7567], ["Si", 0.9821, 0.1361, 0.8581], ["Hf", 0.875, 0.9462, 0.7469], ["O", 0.519, 0.0254, 0.6249], ["Si", 0.9236, 0.5998, 0.6512], ["N", 0.5115, 0.6058, 0.9066]]}, "definitions": "The barrier for holes is the channel's valence edge less the insulator's, and that for electrons is the insulator's conduction edge less the channel's. By our own rule, the glass's valence edge passes over one filled level for every 20 anions, which in oxides usually puts it 0.2 to 0.7 eV under the highest, and with nitrogen can put it further. Its conduction edge passes over up to as many empty levels that are spread over fewer than ten atoms.", "run_times": ["r²SCAN and HSE06 on the channel's crystal (4 atoms): 11 s on 16 vCPUs (Intel Xeon).", "melt, quench and vibrations of the glass with PET-MAD, 6 runs (115 atoms): 1,674 to 1,772 s each on 4 vCPUs (AMD EPYC).", "r²SCAN relaxation of the glass in the DFT code, 6 runs (115 atoms): 163 to 928 s each on 16 vCPUs (AMD EPYC, Intel Xeon).", "levels of the glass in the DFT code, once with HSE06 and twice with dielectric-dependent PBE0, 6 runs (115 atoms): 235 to 730 s each on 16 vCPUs (AMD EPYC, Intel Xeon).", "melt and quench of the insulator on the channel with PET-MAD, 10 runs (299 atoms): 1,340 to 2,861 s each on 16 vCPUs (AMD EPYC).", "r²SCAN relaxation of the stack in the DFT code, 10 runs (389 atoms): 364 to 1,131 s each on 16 vCPUs (AMD EPYC, Intel Xeon)."]}